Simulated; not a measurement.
{"formula": "CaIn2P2", "space_group": "R-3m", "property": "band gap", "method": {"name": "HSE06, without phonons or spin–orbit coupling, but for the values that name the coupling", "program": "dft", "known_error": "In our tests on 150 semiconductors to which it gave 1 to 4 eV, HSE06 missed the measured gap by 0.3 eV on average, and was up to about 1 eV too narrow in ionic ones."}, "notes": ["Coordinates of k are in the reciprocal axes of the conventional cell."], "values": {"band_gap_eV": 1.12, "gap_type": "indirect", "valence_top_at": "zone-boundary point k = (0, 0, 1.5)", "conduction_bottom_at": "zone-boundary point k = (0.5, 0, 0.5)", "least_direct_gap_eV": 1.26, "least_direct_gap_at": "zone-boundary point k = (0, 0, 1.5)", "band_gap_with_spin_orbit_eV": 1.13}, "structure": {"cell": {"a": 4.037, "c": 26.088}, "sites": [["Ca", "3a", 0, 0, 0], ["In", "6c", 0, 0, 0.4468], ["P", "6c", 0, 0, 0.265]], "relaxed_in": "r²SCAN+rVV10", "starting_structure": "a calculated one from the Alexandria database"}, "ground_state": {"method": "r²SCAN+rVV10", "program": "dft", "energy_above_hull_meV_per_atom": 0, "band_gap_eV": 0.82, "magnetic_order": "none"}, "notes_on_the_results": {"notes": ["The gap with spin–orbit coupling is HSE06's, plus the 0.01 eV that the coupling adds to the gap in r²SCAN on this structure."]}, "run_times": {"this_property": ["HSE06 single point with band energies (5 atoms, 121 k-points, bands at 4 k-points): 20 s on 16 vCPUs (AMD EPYC).", "r²SCAN single point, 2 runs (5 atoms): 5 s (392 k-points) and 7 s (100 k-points) on 4 vCPUs (AMD EPYC).", "r²SCAN single point with band energies, 2 runs (5 atoms, 242 k-points): 5 s (bands at 9 k-points) and 11 s (bands at 104 k-points) on 4 vCPUs (AMD EPYC).", "r²SCAN+SOC single point with band energies (5 atoms, 121 k-points, with a search for the band edges over many further k-points): 8 s on 16 vCPUs (AMD EPYC).", "Together these used 9.3 vCPU-minutes.", "Of these, the runs added for a study of the band edges with spin–orbit coupling (methods run: r²SCAN, r²SCAN+SOC) used 4.0 vCPU-minutes.", "A calculation may also rest on runs that weren't added for it."]}}